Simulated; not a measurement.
{"material": "amorphous SiO₂/largely crystalline HfO₂ with an oxide layer of 75% Y and 25% Mg", "family": "dipole layers between amorphous silica and largely crystalline hafnia", "design": {"dopant": "Mg", "codopant": "Y", "share": 75}, "added_cations_1e14_per_cm2": {"Mg": 1.81, "Y": 5.44}, "method": "Learned potentials made this structure. NEP89 quenched the two films, and PET-MAD relaxed them, and then, with every mass set to 25 u, melted the middle of the stack at 5000 K, held it at 3200 K for 4.5 ps, cooled it to 1400 K in 9 ps and then to 100 K, and relaxed it. r²SCAN at 500 eV (PAW, Γ point, dipole correction) then relaxed it for up to 12 steps, towards 0.12 eV/Å. Atoms tagged 0 stayed where the potentials put them, and those tagged 2 moved as one body. The undoped stacks' and crystalline oxides' values were calculated beforehand in the DFT code, with the same PAW files. A threshold shift is the vacuum step of a blank, which is the same stack with a layer of HfO₂, less this stack's.", "check_against_measurements": "This method missed its check: for six elements, differences between mean shifts were 0.32 V off, where 0.25 was allowed and predicting no change gives 0.44. That supports a large change's direction, and not its size. The other quantities are unchecked. Measured with Y alone, in other stacks: −0.14 V for 0.1 nm of its oxide, and −0.22 V for 0.7 nm (Zheng et al., IEEE Transactions on Electron Devices, 2022).", "limits": "There is no silicon channel, gate metal or fixed charge, and the layer was put at the interface by hand. The potentials have no explicit long-range electrostatics. PET-MAD's energies favour large dipoles more than r²SCAN's do, so it probably exaggerates differences between layers. The slab's free faces can set its gap. The melt's height is fixed by an assumed volume for each oxide, which the added thickness mostly repeats.", "note": "This is one small glass. Its step scatters from glass to glass by 0.6 to 1.2 V, depending on the layer, so only the mean of many is a prediction. A state's shares are as the DFT code divides it among the atoms, and another division would give other shares.", "zero_of_the_shifts": "The blank only adds HfO₂ to HfO₂, which should shift nothing, yet its vacuum step lies 0.26 ± 0.05 V from that of the stack with no layer, for an unknown cause. So the zero of these shifts is unsure by about that much, and those from the blank were mostly more negative than the measured ones.", "threshold_shift_of_all_cells_V": {"mean": -0.417, "standard_error": 0.074, "cells": 127, "mean_from_the_stack_with_no_layer": -0.151}, "r2SCAN": {"vacuum_step_hafnia_less_silica_eV": -1.769, "slab_gap_eV": 3.919, "highest_filled_state_shares": {"Si": 0.04, "O": 0.94, "Hf": 0.0, "Mg": 0.01, "Y": 0.01}, "lowest_empty_state_shares": {"Si": 0.0, "O": 0.4, "Hf": 0.59, "Mg": 0.0, "Y": 0.01}, "threshold_shift_V": -0.323, "largest_force_left_eV_per_angstrom": 0.097, "dopants": {"Mg": {"effective_coordination_number": 3.8, "oxygen_bond_angstrom": 1.991, "share_of_its_oxygens_on_Si": 0.89, "share_of_its_oxygens_on_Hf": 0.11}, "Y": {"effective_coordination_number": 5.46, "oxygen_bond_angstrom": 2.281, "share_of_its_oxygens_on_Si": 0.41, "share_of_its_oxygens_on_Hf": 0.72}}, "Si_O_Si_bridges": 40, "oxygens_on_one_Si": 16, "O_O_bonds": 0}, "structure_from_the_learned_potentials": {"cell_angstrom": [10.5, 10.5, 29.0], "elements": "Si O Si Si Si O O O O Si O O Si O O O O O Si O O Si O O Si Si O Si O Si O O O O Si O O Si O Si O O O Si Si O Si Si Si O Si O O O Si O O O O O O O O Si O O O O O Si O O O Hf Hf Hf Hf Hf Hf O Hf O Hf O O O O O Hf Hf O O O O Hf O O O Hf O O O O O Hf O O O O Hf Hf Hf Hf O O O O O O O O Hf O Hf O O O Hf O O O O Hf O O O O Hf O Hf O O Hf O O O Mg Y O O O O O O O Y Y Y Mg Y O O Y", "tags": "1111011000111011111000110010011000100100011110010011110001100100001101111212212111112121222112222111121212112122121122111121122111221122222212221111111111111111111", "positions_angstrom": [[9.448, 7.812, 12.053], [7.479, 0.109, 11.592], [6.324, 9.578, 11.306], [2.189, 7.066, 9.497], [8.864, 7.868, 6.39], [7.758, 0.738, 14.613], [1.351, 5.806, 9.936], [5.533, 2.681, 6.728], [7.373, 4.471, 6.088], [2.384, 2.802, 8.943], [6.277, 8.046, 16.666], [9.329, 3.974, 10.389], [2.671, 5.455, 14.499], [10.433, 10.126, 8.618], [5.004, 10.28, 10.601], [8.992, 1.503, 9.746], [9.293, 7.962, 10.439], [3.23, 1.642, 9.711], [7.984, 7.582, 9.501], [9.747, 3.645, 5.439], [7.304, 3.575, 8.532], [9.928, 2.061, 5.819], [2.772, 6.322, 13.04], [9.357, 9.117, 12.989], [4.35, 5.27, 8.848], [6.373, 3.944, 7.238], [2.411, 7.983, 10.865], [0.784, 9.171, 7.606], [3.167, 4.187, 8.728], [1.957, 7.644, 12.381], [0.402, 7.057, 12.318], [6.188, 0.344, 5.709], [8.029, 0.079, 7.554], [1.421, 7.861, 8.292], [3.706, 2.741, 13.369], [2.064, 2.247, 7.48], [4.922, 0.519, 8.061], [5.445, 3.589, 11.092], [10.311, 8.581, 6.469], [8.949, 4.845, 6.22], [3.718, 6.763, 8.927], [2.382, 8.812, 13.374], [8.33, 6.801, 12.674], [8.482, 4.589, 9.079], [4.742, 1.034, 9.626], [1.906, 10.106, 6.923], [2.13, 1.106, 6.346], [10.09, 2.491, 10.384], [5.07, 1.144, 6.561], [5.334, 5.141, 7.579], [4.846, 8.483, 17.368], [5.876, 8.883, 12.749], [5.679, 2.283, 10.138], [7.846, 5.956, 9.639], [7.746, 10.481, 5.948], [3.649, 1.097, 5.763], [9.071, 6.394, 5.715], [5.168, 4.911, 10.199], [4.07, 3.257, 11.909], [9.815, 1.931, 7.448], [0.899, 1.515, 5.348], [9.01, 9.127, 16.199], [9.45, 4.824, 7.777], [9.256, 0.728, 8.387], [8.181, 7.773, 7.875], [7.981, 8.925, 5.509], [2.372, 1.747, 13.383], [6.583, 3.997, 12.17], [8.751, 1.072, 5.231], [0.805, 2.26, 13.071], [6.766, 8.392, 10.182], [0.989, 2.918, 9.74], [5.067, 9.333, 18.759], [6.977, 9.112, 23.339], [5.621, 5.863, 16.338], [8.727, 6.528, 22.241], [5.224, 1.276, 22.238], [3.61, 5.543, 19.193], [5.225, 6.526, 22.242], [7.141, 5.945, 17.834], [7.141, 5.147, 19.672], [4.096, 9.283, 16.13], [8.498, 2.322, 18.607], [8.899, 3.944, 19.732], [1.724, 10.407, 23.709], [4.761, 4.565, 17.691], [10.48, 5.12, 21.761], [1.771, 6.085, 19.931], [10.476, 9.115, 23.34], [1.725, 6.526, 22.245], [10.472, 10.369, 21.756], [3.081, 3.494, 19.074], [1.876, 9.075, 19.244], [3.473, 10.364, 21.754], [10.476, 3.863, 23.342], [6.976, 2.389, 21.95], [1.723, 2.713, 23.766], [5.286, 6.052, 20.127], [8.446, 7.574, 17.372], [10.014, 6.418, 17.805], [8.724, 6.405, 20.145], [8.727, 7.964, 23.767], [8.578, 0.952, 20.171], [5.225, 10.405, 23.711], [6.921, 10.25, 19.562], [10.476, 7.645, 21.95], [6.12, 6.732, 14.368], [0.386, 3.874, 18.09], [8.723, 10.406, 23.715], [3.3, 10.284, 19.651], [8.727, 1.277, 22.24], [3.476, 9.112, 23.338], [7.351, 5.21, 13.574], [1.725, 7.966, 23.769], [5.172, 1.101, 20.073], [10.416, 1.669, 11.744], [6.977, 10.362, 21.754], [3.475, 7.639, 21.953], [6.284, 4.305, 15.217], [8.735, 4.054, 14.213], [1.698, 1.109, 20.071], [6.745, 2.316, 15.313], [10.475, 2.397, 21.947], [1.522, 2.22, 18.264], [8.457, 2.689, 16.573], [6.976, 7.639, 21.951], [8.722, 5.155, 23.712], [4.861, 2.561, 18.464], [7.156, 0.873, 18.03], [8.454, 6.562, 15.534], [5.226, 2.713, 23.764], [3.472, 5.112, 21.759], [10.408, 5.351, 19.477], [6.631, 3.267, 19.096], [6.973, 5.113, 21.756], [3.474, 2.39, 21.951], [5.223, 5.154, 23.714], [3.474, 3.861, 23.342], [8.727, 2.714, 23.768], [1.723, 1.278, 22.236], [3.364, 1.051, 18.052], [5.226, 7.964, 23.765], [6.976, 3.861, 23.34], [1.725, 5.156, 23.721], [1.508, 1.655, 16.356], [4.164, 7.069, 17.813], [0.527, 5.116, 11.443], [9.866, 4.844, 15.933], [10.365, 1.46, 14.103], [10.204, 1.107, 18.181], [4.846, 1.852, 14.119], [5.249, 1.971, 16.593], [3.784, 6.281, 15.373], [8.355, 8.926, 19.011], [0.876, 3.806, 12.756], [7.716, 8.438, 14.39], [4.31, 8.066, 14.057], [9.661, 0.744, 15.965], [8.881, 0.572, 12.795], [10.404, 9.892, 19.615], [1.238, 5.429, 15.17], [3.339, 3.986, 14.334], [3.435, 0.897, 15.744]]}, "structure_after_r2SCAN": {"cell_angstrom": [10.5, 10.5, 29.0], "elements": "Si O Si Si Si O O O O Si O O Si O O O O O Si O O Si O O Si Si O Si O Si O O O O Si O O Si O Si O O O Si Si O Si Si Si O Si O O O Si O O O O O O O O Si O O O O O Si O O O Hf Hf Hf Hf Hf Hf O Hf O Hf O O O O O Hf Hf O O O O Hf O O O Hf O O O O O Hf O O O O Hf Hf Hf Hf O O O O O O O O Hf O Hf O O O Hf O O O O Hf O O O O Hf O Hf O O Hf O O O Mg Y O O O O O O O Y Y Y Mg Y O O Y", "tags": "1111011000111011111000110010011000100100011110010011110001100100001101111212212111112121222112222111121212112122121122111121122111221122222212221111111111111111111", "positions_angstrom": [[9.336, 7.811, 12.002], [7.403, 0.027, 11.425], [6.218, 9.515, 11.219], [2.186, 7.062, 9.48], [8.864, 7.868, 6.39], [7.539, 0.622, 14.442], [1.354, 5.801, 9.923], [5.533, 2.681, 6.728], [7.373, 4.471, 6.088], [2.384, 2.802, 8.943], [5.969, 7.901, 16.552], [9.316, 3.987, 10.373], [2.505, 5.4, 14.381], [10.433, 10.126, 8.618], [4.89, 10.235, 10.569], [8.944, 1.53, 9.716], [9.195, 8.016, 10.4], [3.182, 1.616, 9.71], [7.912, 7.572, 9.47], [9.747, 3.645, 5.439], [7.304, 3.575, 8.532], [9.928, 2.061, 5.819], [2.613, 6.261, 12.928], [9.243, 9.101, 12.957], [4.35, 5.27, 8.848], [6.373, 3.944, 7.238], [2.361, 7.996, 10.841], [0.784, 9.171, 7.606], [3.167, 4.187, 8.728], [1.832, 7.627, 12.318], [0.284, 7.052, 12.243], [6.188, 0.344, 5.709], [8.029, 0.079, 7.554], [1.421, 7.861, 8.292], [3.534, 2.704, 13.247], [2.064, 2.247, 7.48], [4.922, 0.519, 8.061], [5.369, 3.556, 11.07], [10.311, 8.581, 6.469], [8.949, 4.845, 6.22], [3.718, 6.763, 8.927], [2.245, 8.765, 13.351], [8.209, 6.79, 12.576], [8.469, 4.595, 9.063], [4.688, 1.008, 9.611], [1.906, 10.106, 6.923], [2.13, 1.106, 6.346], [10.067, 2.502, 10.332], [5.07, 1.144, 6.561], [5.334, 5.141, 7.579], [4.528, 8.332, 17.231], [5.784, 8.861, 12.684], [5.622, 2.253, 10.126], [7.819, 5.948, 9.628], [7.746, 10.481, 5.948], [3.649, 1.097, 5.763], [9.071, 6.394, 5.715], [5.171, 4.903, 10.197], [3.936, 3.28, 11.82], [9.815, 1.931, 7.448], [0.899, 1.515, 5.348], [8.716, 9.053, 16.115], [9.45, 4.824, 7.777], [9.256, 0.728, 8.387], [8.181, 7.773, 7.875], [7.981, 8.925, 5.509], [2.212, 1.694, 13.306], [6.5, 3.876, 12.175], [8.751, 1.072, 5.231], [0.65, 2.228, 13.009], [6.632, 8.312, 10.117], [0.974, 2.937, 9.72], [4.732, 9.174, 18.631], [6.63, 8.928, 23.17], [5.415, 5.7, 16.17], [8.38, 6.343, 22.071], [4.878, 1.092, 22.069], [3.295, 5.404, 18.997], [4.878, 6.341, 22.072], [6.881, 5.801, 17.672], [6.816, 5.001, 19.502], [3.831, 9.179, 16.0], [8.109, 2.153, 18.43], [8.597, 3.816, 19.444], [1.377, 10.222, 23.54], [4.489, 4.425, 17.51], [10.133, 4.935, 21.592], [1.463, 5.934, 19.796], [10.13, 8.93, 23.171], [1.378, 6.342, 22.076], [10.126, 10.184, 21.587], [2.802, 3.343, 18.895], [1.529, 8.965, 19.046], [3.127, 10.179, 21.585], [10.13, 3.678, 23.173], [6.63, 2.205, 21.781], [1.377, 2.528, 23.596], [4.954, 5.895, 19.954], [8.148, 7.468, 17.239], [9.742, 6.365, 17.693], [8.386, 6.244, 19.989], [8.38, 7.779, 23.598], [8.231, 0.796, 19.996], [4.878, 10.22, 23.542], [6.561, 10.082, 19.422], [10.13, 7.46, 21.781], [5.943, 6.627, 14.22], [0.197, 3.836, 17.895], [8.377, 10.221, 23.546], [2.959, 10.152, 19.476], [8.38, 1.092, 22.071], [3.13, 8.928, 23.169], [7.284, 5.172, 13.507], [1.379, 7.782, 23.6], [4.818, 0.943, 19.924], [10.373, 1.621, 11.654], [6.631, 10.178, 21.585], [3.128, 7.454, 21.784], [6.176, 4.18, 15.082], [8.72, 4.073, 14.102], [1.363, 0.974, 19.9], [6.446, 2.166, 15.128], [10.129, 2.212, 21.778], [1.227, 2.118, 18.102], [8.129, 2.503, 16.417], [6.63, 7.455, 21.782], [8.376, 4.97, 23.543], [4.56, 2.4, 18.283], [6.724, 0.735, 17.901], [8.218, 6.481, 15.404], [4.879, 2.528, 23.595], [3.125, 4.927, 21.589], [10.105, 5.234, 19.311], [6.291, 3.119, 18.986], [6.627, 4.929, 21.587], [3.128, 2.205, 21.782], [4.877, 4.969, 23.545], [3.128, 3.676, 23.173], [8.381, 2.529, 23.598], [1.376, 1.094, 22.067], [3.054, 0.909, 17.875], [4.879, 7.779, 23.596], [6.629, 3.676, 23.171], [1.379, 4.971, 23.552], [1.233, 1.556, 16.206], [3.814, 6.947, 17.69], [0.469, 5.098, 11.389], [9.734, 4.814, 15.845], [10.163, 1.437, 13.993], [9.886, 1.034, 18.02], [4.668, 1.763, 13.933], [4.938, 1.852, 16.399], [3.62, 6.222, 15.243], [8.011, 8.795, 18.872], [0.772, 3.774, 12.706], [7.535, 8.407, 14.26], [4.194, 7.99, 13.945], [9.415, 0.65, 15.81], [8.749, 0.537, 12.652], [10.064, 9.795, 19.424], [1.086, 5.418, 15.07], [3.18, 3.922, 14.251], [3.144, 0.769, 15.554]]}, "run_times": ["melt and quench of 2 cells with the learned potential PET-MAD, 64 runs (163 atoms): 2,088 to 6,359 s each on 4 vCPUs (AMD EPYC, Intel Xeon).", "r²SCAN relaxation, 127 runs (163 atoms): 118 to 863 s each on 16 vCPUs (AMD EPYC, Intel Xeon).", "HSE06 single point, 4 runs (163 atoms): 732 to 803 s each on 16 vCPUs (AMD EPYC, Intel Xeon)."]}